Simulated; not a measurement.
{"formula": "Zr2NbPt", "space_group": "P4/mmm", "property": "optical response and colour of a metal", "method": {"name": "r²SCAN", "program": "dft", "known_error": "In our tests on 21 metals, its reflectance near 633 nm missed the measured one by 4 percentage points in the median, but by 19 to 28 in copper, TiN and AuAl₂, and in an earlier test by 38 in VN."}, "notes": ["The spectrum is that of independent particles, without local fields or spin–orbit coupling. The free electrons' damping isn't calculated, but taken as 0.1 eV. The transitions between bands are smeared by 0.1 eV, and their lifetimes, which would smooth peaks and dips, are left out.", "A reflectance is a flat surface's at normal incidence, and the colour is that of its mirror reflection in daylight. They and ε are means over polarisations. The film is free-standing and has that mean ε, and the sunlight is AM1.5G. The sphere is far smaller than the wavelength, and a value for a range is a mean over photon energy.", "The lowest plasmon is taken as the first energy at which ε₁ rises through zero with an ε₂ under 2, or under 5 if that zero is sharp. The strongest peak of energy loss can lie far higher. Over 8 eV ε₁ often grazes zero, so the plasmon can be many eV wide, and another zero could have counted. Its energy hasn't been tested against measurement."], "structure": {"cell": {"a": 4.687, "c": 3.457}, "sites": [["Zr", "2e", 0, 0.5, 0.5], ["Nb", "1a", 0, 0, 0], ["Pt", "1c", 0.5, 0.5, 0]], "relaxed_in": "r²SCAN", "starting_structure": "a calculated one from the Alexandria database"}, "values": {"unscreened_plasma_energy_of_free_electrons_eV": 5.46, "least_unscreened_plasma_energy_over_polarisations_eV": 4.87, "polarisation_of_plasmon_and_onset": "along c", "lowest_plasmon_eV": 11.55, "interband_onset_eV": null, "reflectance_percent": {"450 nm": 58, "550 nm": 64, "633 nm": 67, "650 nm": 67}, "permittivity_at_633_nm": {"ε1": -11, "ε2": 26}, "interband_ε2": {"0.5 eV": 114, "0.75 eV": 63, "1 eV": 45, "1.25 eV": 39, "1.5 eV": 36, "2 eV": 25, "3 eV": 12, "5 eV": 11}, "plasmonic_quality_−ε1/ε2_at_633_nm": 0.43, "colour_CIELAB": {"L*": 84, "a*": -1, "b*": 6, "C*": 6}, "sunlight_absorbed_by_an_opaque_piece_percent": 32, "daylight_through_a_10_nm_film_percent": 19, "width_of_hyperbolic_range_eV": 0.0, "absorption_of_a_small_sphere_in_water_um2_per_um3": {"400 to 700 nm": 15, "700 to 1350 nm": 3.5}, "mean_interband_ε2_from_800_to_2500_nm": 54}, "ground_state": {"method": "r²SCAN", "program": "dft", "energy_above_hull_meV_per_atom": 94, "magnetic_order": "none"}, "notes_on_the_results": {"notes": ["The free electrons' plasma energy is 5.46 eV (4.9 across c and 6.5 along c). The plasmon is given for light polarised along c, where the crystal conducts best. With the transitions between bands, the lowest plasmon lies at 11.55 eV, where that polarisation's ε₁ rises through zero and ε₂, with the free electrons' part, is 1.5.", "For light polarised along c, the ε₂ of the transitions between bands is already over 1 at 0.3 eV, the lowest energy that is looked at, so no onset is given. A clear window, in which it stays under 1 just above the plasmon, is looked for only where the plasmon lies under 5 eV.", "The absorption of a small sphere of it in water has no strong, clear peak between 0.5 and 5 eV, but rises to 47 μm² per μm³ by 5 eV. The sphere's plasmon needs ε₁ near −3.5 and a small ε₂.", "From 3.31 eV to 3.83 eV, ε₁ is negative for one polarisation and positive for another. But to count as hyperbolic it has to be larger in size than ε₂ in both, and no such range is 0.05 eV wide. Within that stretch it comes nearest at 3.72 eV, where ε is 0.85 + 14i across c and −2.4 + 9.1i along c."]}, "run_times": {"this_property": ["r²SCAN single point with independent-particle optics (4 atoms, 784 k-points, 392-point k-mesh for the optics, 72 bands, k·p interpolation between the k-points): 55 s on 4 vCPUs (Intel Xeon)."]}}